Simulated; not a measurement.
{"material": "Mg(0001) on V-ended V₃Si(001) (A15 structure)", "family": "metal films on silicides and a germanide", "design": {"metal": "Mg(0001)", "substrate": "V3Si(001):V"}, "interface": "Mg(0001) on V-ended V₃Si(001) (A15 structure)", "metal_structure": "hcp", "model": "A clean film on a clean face, at 0 K. It is strained to a common cell with at least six of its atoms to a layer, and never to a smaller one or a multiple of that, even where the two lattices match, so it usually meets the face at many different sites. The work of adhesion is the work to part them, or twice the metal's surface energy if that is less. The contact angle follows from it by the Young–Dupré equation.", "method": "r²SCAN+rVV10 with PAW at 450 eV, in the DFT code. The learned potential PET-MAD searched for the face's reconstruction and the film's placing, and DFT relaxed the lowest that it found, with the ceramic's lower half held and the film's outer layers rigid. There is no dipole correction. Each material's crystal and surface energy, and an insulator's band edges, were calculated once beforehand, and aren't among this design's timed runs.", "check_against_measurements": {"summary": "No measurement of wetting was found for these crystals, so the values are unchecked. On insulating oxides and halides, the same method's changes were 0.73 J/m² off, against 0.84 for predicting none.", "properties": {}}, "warnings": ["This face's ending names its highest atoms, or an ionic crystal's highest cation, which needn't make up its whole outer plane."], "caution": "Some of these results are doubtful; see the notes after them.", "work_of_adhesion_J_per_m2": 1.33, "work_to_part_J_per_m2": 2.07, "work_to_part_before_sides_relax_J_per_m2": 2.55, "work_to_part_by_PET_MAD_J_per_m2": 1.92, "given_back_as_sides_relax_J_per_m2": {"film": 0.39, "ceramic": 0.09}, "contact_angle_degrees": 0, "metal_surface_energy_J_per_m2": 0.66, "ceramic_surface_energy_mean_of_both_faces_J_per_m2": 2.97, "first_layer_above_highest_ceramic_atom_angstrom": 1.71, "first_layer_to_nearest_ceramic_atom": {"Mg–V": {"least_angstrom": 2.7, "mean_angstrom": 2.82, "film_atoms": 12, "film_atoms_near_the_least": 12, "near_means_within_angstrom": 0.35}, "Mg–Si": {"least_angstrom": 2.77, "mean_angstrom": 3.51, "film_atoms": 12, "film_atoms_near_the_least": 5, "near_means_within_angstrom": 0.35}}, "in_the_top_angstrom_of_a_cell_of_the_bare_face": "1 V", "area_angstrom2": 109.0, "film_principal_strains": [0.0368, -0.0023], "angle_as_laid_between_film_shortest_in_plane_bond_and_face_shortest_repeat_degrees": 14.0, "k_mesh": [4, 2, 1], "crystals": ["V₃Si is indexed in Pm-3n, with a = 4.668 Å, as DFT relaxed it. It started from the Crystallography Open Database's entry 2300555, which PET-MAD relaxed first."], "structure_relaxed_by_PET_MAD": {"cell_angstrom": [[4.668, 4.668, 0.0], [-9.337, 14.005, 0.0], [0.0, 0.0, 28.551]], "elements": ["V", "V", "V", "V", "V", "V", "V", "V", "V", "V", "Si", "Si", "Si", "Si", "Si", "V", "V", "V", "V", "V", "V", "V", "V", "V", "V", "V", "V", "V", "V", "V", "Si", "Si", "Si", "Si", "Si", "V", "V", "V", "V", "V", "V", "V", "V", "V", "V", "V", "V", "V", "V", "V", "Si", "Si", "Si", "Si", "Si", "V", "V", "V", "V", "V", "V", "V", "V", "V", "V", "V", "V", "V", "V", "V", "Si", "Si", "Si", "Si", "Si", "V", "V", "V", "V", "V", "Mg", "Mg", "Mg", "Mg", "Mg", "Mg", "Mg", "Mg", "Mg", "Mg", "Mg", "Mg", "Mg", "Mg", "Mg", "Mg", "Mg", "Mg", "Mg", "Mg", "Mg", "Mg", "Mg", "Mg", "Mg", "Mg", "Mg", "Mg", "Mg", "Mg", "Mg", "Mg", "Mg", "Mg", "Mg", "Mg", "Mg", "Mg", "Mg", "Mg", "Mg", "Mg", "Mg", "Mg", "Mg", "Mg", "Mg", "Mg"], "positions_angstrom": [[-2.335, 12.852, 5.627], [-7.003, 12.852, 5.627], [2.333, 3.515, 5.627], [-2.335, 3.515, 5.627], [-2.335, 8.184, 5.627], [-2.335, 10.489, 5.628], [-2.335, 15.158, 5.628], [-7.004, 15.158, 5.628], [2.333, 5.821, 5.628], [-2.335, 5.821, 5.628], [-4.669, 9.337, 5.5], [-4.669, 14.005, 5.5], [4.667, 4.668, 5.5], [-0.001, 4.668, 5.5], [-0.001, 9.337, 5.5], [-4.67, 11.671, 6.493], [-4.67, 16.34, 6.493], [-0.001, 2.334, 6.493], [-0.001, 7.003, 6.493], [-0.001, 11.671, 6.493], [-3.498, 9.337, 7.821], [-3.498, 14.005, 7.821], [-8.166, 14.005, 7.821], [1.17, 4.668, 7.821], [1.17, 9.337, 7.821], [-1.171, 9.336, 7.821], [-5.84, 9.336, 7.821], [-5.84, 14.005, 7.821], [3.497, 4.668, 7.821], [-1.171, 4.668, 7.821], [-2.335, 11.671, 7.857], [-7.003, 11.671, 7.857], [2.334, 2.334, 7.857], [2.334, 7.002, 7.857], [-2.335, 7.002, 7.857], [-4.668, 11.671, 8.978], [-4.668, 16.34, 8.978], [0.0, 2.334, 8.978], [-0.0, 7.003, 8.978], [-4.668, 7.003, 8.978], [-2.336, 12.828, 10.171], [-7.011, 12.84, 10.147], [2.337, 3.505, 10.158], [-2.332, 3.505, 10.134], [-2.34, 8.18, 10.151], [-2.343, 10.508, 10.176], [-7.0, 10.493, 10.145], [-7.01, 15.174, 10.152], [2.338, 5.828, 10.146], [-2.335, 5.834, 10.135], [-4.669, 9.337, 10.177], [-4.673, 13.999, 10.115], [-0.004, 0.003, 10.175], [0.009, 4.665, 10.142], [-0.015, 9.342, 10.143], [-4.663, 11.661, 11.41], [-4.685, 16.35, 11.388], [0.005, 2.332, 11.404], [0.01, 7.005, 11.384], [-4.673, 7.009, 11.412], [-3.536, 9.327, 12.565], [-3.571, 14.027, 12.41], [-8.199, 13.982, 12.539], [1.089, 4.682, 12.562], [1.159, 9.338, 12.398], [-1.062, 9.326, 12.597], [-5.804, 9.344, 12.526], [-5.813, 13.983, 12.396], [3.565, 4.685, 12.586], [-1.143, 4.67, 12.419], [-2.342, 11.683, 12.51], [-7.015, 11.657, 12.434], [2.323, 2.333, 12.465], [2.345, 7.005, 12.435], [-2.316, 7.004, 12.437], [-4.694, 11.693, 13.625], [-4.714, 16.336, 13.573], [-0.017, 2.395, 13.584], [0.043, 6.972, 13.55], [-4.625, 6.951, 13.586], [-6.782, 26.248, 15.168], [-8.581, 23.313, 15.249], [-5.272, 23.32, 15.251], [-7.064, 20.442, 15.21], [-4.426, 18.882, 15.347], [-1.153, 19.038, 15.254], [-7.054, 17.344, 15.074], [-2.573, 16.522, 15.201], [0.051, 16.367, 16.352], [-2.902, 13.611, 15.1], [-9.399, 27.72, 15.349], [-11.47, 24.616, 15.14], [-7.844, 25.356, 17.812], [-10.088, 23.139, 17.902], [-6.946, 22.385, 17.859], [-4.596, 24.846, 17.712], [-6.204, 19.265, 17.936], [-2.848, 18.542, 17.921], [-3.924, 21.556, 17.652], [-5.176, 16.469, 17.397], [-2.09, 15.356, 17.991], [0.186, 18.354, 18.151], [-10.967, 26.245, 17.814], [-8.338, 28.364, 18.089], [-5.921, 26.072, 20.489], [-8.255, 23.738, 20.489], [-5.143, 22.96, 20.489], [-7.477, 20.625, 20.489], [-4.365, 19.847, 20.489], [-1.253, 19.069, 20.489], [-6.699, 17.513, 20.489], [-3.587, 16.735, 20.489], [-0.475, 15.957, 20.489], [-2.809, 13.623, 20.489], [-9.034, 26.85, 20.489], [-11.368, 24.516, 20.489], [-7.737, 25.553, 23.051], [-10.071, 23.219, 23.051], [-6.959, 22.441, 23.051], [-4.624, 24.775, 23.051], [-6.181, 19.328, 23.051], [-3.068, 18.55, 23.051], [-3.846, 21.663, 23.051], [-5.402, 16.216, 23.051], [-2.29, 15.438, 23.051], [0.044, 17.772, 23.051], [-10.849, 26.331, 23.051], [-8.515, 28.665, 23.051]]}, "structure_relaxed_by_DFT": {"cell_angstrom": [[4.668, 4.668, 0.0], [-9.337, 14.005, 0.0], [0.0, 0.0, 28.551]], "elements": ["V", "V", "V", "V", "V", "V", "V", "V", "V", "V", "Si", "Si", "Si", "Si", "Si", "V", "V", "V", "V", "V", "V", "V", "V", "V", "V", "V", "V", "V", "V", "V", "Si", "Si", "Si", "Si", "Si", "V", "V", "V", "V", "V", "V", "V", "V", "V", "V", "V", "V", "V", "V", "V", "Si", "Si", "Si", "Si", "Si", "V", "V", "V", "V", "V", "V", "V", "V", "V", "V", "V", "V", "V", "V", "V", "Si", "Si", "Si", "Si", "Si", "V", "V", "V", "V", "V", "Mg", "Mg", "Mg", "Mg", "Mg", "Mg", "Mg", "Mg", "Mg", "Mg", "Mg", "Mg", "Mg", "Mg", "Mg", "Mg", "Mg", "Mg", "Mg", "Mg", "Mg", "Mg", "Mg", "Mg", "Mg", "Mg", "Mg", "Mg", "Mg", "Mg", "Mg", "Mg", "Mg", "Mg", "Mg", "Mg", "Mg", "Mg", "Mg", "Mg", "Mg", "Mg", "Mg", "Mg", "Mg", "Mg", "Mg", "Mg"], "positions_angstrom": [[-2.335, 12.852, 5.627], [-7.003, 12.852, 5.627], [2.333, 3.515, 5.627], [-2.335, 3.515, 5.627], [-2.335, 8.184, 5.627], [-2.335, 10.489, 5.628], [-2.335, 15.158, 5.628], [-7.004, 15.158, 5.628], [2.333, 5.821, 5.628], [-2.335, 5.821, 5.628], [-4.669, 9.337, 5.5], [-4.669, 14.005, 5.5], [4.667, 4.668, 5.5], [-0.001, 4.668, 5.5], [-0.001, 9.337, 5.5], [-4.67, 11.671, 6.493], [-4.67, 16.34, 6.493], [-0.001, 2.334, 6.493], [-0.001, 7.003, 6.493], [-0.001, 11.671, 6.493], [-3.498, 9.337, 7.821], [-3.498, 14.005, 7.821], [-8.166, 14.005, 7.821], [1.17, 4.668, 7.821], [1.17, 9.337, 7.821], [-1.171, 9.336, 7.821], [-5.84, 9.336, 7.821], [-5.84, 14.005, 7.821], [3.497, 4.668, 7.821], [-1.171, 4.668, 7.821], [-2.335, 11.671, 7.857], [-7.003, 11.671, 7.857], [2.334, 2.334, 7.857], [2.334, 7.002, 7.857], [-2.335, 7.002, 7.857], [-4.668, 11.671, 8.978], [-4.668, 16.34, 8.978], [0.0, 2.334, 8.978], [0.0, 7.003, 8.978], [-4.668, 7.003, 8.978], [-2.335, 12.825, 10.144], [-7.01, 12.829, 10.125], [2.34, 3.495, 10.125], [-2.331, 3.499, 10.115], [-2.346, 8.168, 10.127], [-2.344, 10.515, 10.145], [-6.995, 10.5, 10.124], [-7.006, 15.177, 10.124], [2.343, 5.841, 10.119], [-2.335, 5.843, 10.121], [-4.667, 9.34, 10.168], [-4.669, 13.997, 10.105], [-0.003, 0.0, 10.173], [0.017, 4.664, 10.14], [-0.02, 9.344, 10.139], [-4.666, 11.672, 11.364], [-4.683, 16.332, 11.332], [0.004, 2.333, 11.354], [0.009, 7.001, 11.327], [-4.667, 7.013, 11.363], [-3.543, 9.328, 12.547], [-3.595, 14.021, 12.422], [-8.194, 13.976, 12.547], [1.091, 4.682, 12.575], [1.152, 9.334, 12.387], [-1.061, 9.322, 12.631], [-5.804, 9.334, 12.517], [-5.806, 13.983, 12.386], [3.566, 4.684, 12.573], [-1.137, 4.667, 12.421], [-2.338, 11.671, 12.46], [-7.015, 11.652, 12.396], [2.314, 2.344, 12.403], [2.352, 6.994, 12.388], [-2.318, 7.012, 12.4], [-4.678, 11.686, 13.586], [-4.745, 16.343, 13.514], [-0.01, 2.409, 13.541], [0.053, 6.979, 13.482], [-4.638, 6.929, 13.547], [-6.757, 26.206, 15.145], [-8.598, 23.317, 15.253], [-5.206, 23.33, 15.257], [-7.072, 20.458, 15.195], [-4.439, 18.874, 15.336], [-1.106, 19.026, 15.254], [-7.032, 17.319, 15.07], [-2.592, 16.53, 15.146], [0.018, 16.334, 16.288], [-2.86, 13.585, 15.125], [-9.355, 27.678, 15.343], [-11.472, 24.61, 15.148], [-7.86, 25.396, 17.796], [-10.109, 23.151, 17.912], [-6.952, 22.409, 17.841], [-4.61, 24.847, 17.758], [-6.222, 19.254, 17.916], [-2.844, 18.536, 17.9], [-3.925, 21.544, 17.651], [-5.169, 16.434, 17.445], [-2.116, 15.362, 17.974], [0.186, 18.26, 18.147], [-10.944, 26.264, 17.806], [-8.357, 28.422, 18.092], [-5.916, 26.077, 20.464], [-8.251, 23.743, 20.464], [-5.138, 22.965, 20.464], [-7.473, 20.631, 20.464], [-4.36, 19.853, 20.464], [-1.248, 19.075, 20.464], [-6.694, 17.519, 20.464], [-3.582, 16.74, 20.464], [-0.47, 15.962, 20.464], [-2.804, 13.628, 20.464], [-9.029, 26.855, 20.464], [-11.363, 24.521, 20.464], [-7.732, 25.559, 23.027], [-10.066, 23.224, 23.027], [-6.954, 22.446, 23.027], [-4.62, 24.781, 23.027], [-6.176, 19.334, 23.027], [-3.064, 18.556, 23.027], [-3.842, 21.668, 23.027], [-5.398, 16.222, 23.027], [-2.285, 15.444, 23.027], [0.049, 17.778, 23.027], [-10.844, 26.337, 23.027], [-8.51, 28.671, 23.027]]}, "work_of_adhesion_is_capped": "The calculated work to part is larger than the metal's own work of cohesion, so the work of adhesion is the latter. The work to part is the interface's, and a margin of under about 0.1 J/m² doesn't settle which would break first.", "notes_on_the_results": {"warnings": ["The first layer's atoms have moved sideways against one another by 0.6 Å in rms, so that layer has turned or rearranged under the rest of the film, and the results are for that structure. In PET-MAD this placing takes 1.92 J/m² to part, against a median of 1.92 for all 16."]}, "run_times": ["search of a film's placings with PET-MAD (128 atoms): 144 s on 16 vCPUs (AMD EPYC).", "r²SCAN+rVV10 relaxation of a slab, 5 runs (48 to 128 atoms): 71 to 642 s each on 16 vCPUs (Intel Xeon)."]}